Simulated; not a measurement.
{"material": "amorphous SiO₂/largely crystalline HfO₂ with an oxide layer of 75% Ho and 25% Nb", "family": "dipole layers between amorphous silica and largely crystalline hafnia", "design": {"dopant": "Nb", "codopant": "Ho", "share": 75}, "added_cations_1e14_per_cm2": {"Ho": 5.44, "Nb": 1.81}, "method": "Learned potentials made this structure. NEP89 quenched the two films, and PET-MAD relaxed them, and then, with every mass set to 25 u, melted the middle of the stack at 5000 K, held it at 3200 K for 4.5 ps, cooled it to 1400 K in 9 ps and then to 100 K, and relaxed it. r²SCAN in our DFT code at 500 eV (PAW, Γ point, dipole correction) then relaxed it for up to 12 steps, towards 0.12 eV/Å. Atoms tagged 0 stayed where the potentials put them, and those tagged 2 moved as one body. The undoped stacks' and crystalline oxides' values were calculated beforehand in our DFT code, with the same PAW files. A threshold shift is the vacuum step of a blank, which is the same stack with a layer of HfO₂, less this stack's. The learned potential is poor for open 4f shells, so it melted Y in place of Ho, and only the DFT relaxation tells the two apart. There Ho is trivalent, with its 4f electrons held in the core, so their levels are left out of the gap.", "check_against_measurements": "This method missed its check: for six elements, differences between mean shifts were 0.32 V off, where 0.25 was allowed and predicting no change gives 0.44. That supports a large change's direction, and not its size. The other quantities are unchecked. No measured shift was compared for Ho. No measured shift was compared for Nb.", "limits": "There is no silicon channel, gate metal or fixed charge, and the layer was put at the interface by hand. The potentials have no explicit long-range electrostatics. PET-MAD's energies favour large dipoles more than r²SCAN's do, so it probably exaggerates differences between layers. The slab's free faces can set its gap. The melt's height is fixed by an assumed volume for each oxide, which the added thickness mostly repeats.", "note": "This is one small glass. Its step scatters from glass to glass by 0.6 to 1.2 V, depending on the layer, so only the mean of many is a prediction. A state's shares are as our DFT code divides it among the atoms, and another division would give other shares.", "caution": "Some of these results are doubtful; see the notes after them.", "zero_of_the_shifts": "The blank only adds HfO₂ to HfO₂, which should shift nothing, yet its vacuum step lies 0.26 ± 0.05 V from that of the stack with no layer, for an unknown cause. So the zero of these shifts is unsure by about that much, and those from the blank were mostly more negative than the measured ones.", "threshold_shift_of_all_cells_V": {"mean": -0.393, "standard_error": 0.077, "cells": 127, "mean_from_the_stack_with_no_layer": -0.137}, "r2SCAN": {"vacuum_step_hafnia_less_silica_eV": -2.29, "slab_gap_eV": 3.222, "highest_filled_state_shares": {"O": 0.96, "Si": 0.03, "Hf": 0.0, "Ho": 0.01, "Nb": 0.0}, "lowest_empty_state_shares": {"O": 0.32, "Si": 0.01, "Hf": 0.04, "Ho": 0.01, "Nb": 0.62}, "threshold_shift_V": 1.283, "largest_force_left_eV_per_angstrom": 0.097, "dopants": {"Ho": {"effective_coordination_number": 5.12, "oxygen_bond_angstrom": 2.255, "share_of_its_oxygens_on_Si": 0.41, "share_of_its_oxygens_on_Hf": 0.59}, "Nb": {"effective_coordination_number": 4.17, "oxygen_bond_angstrom": 1.887, "share_of_its_oxygens_on_Si": 0.22, "share_of_its_oxygens_on_Hf": 0.56}}, "Si_O_Si_bridges": 42, "oxygens_on_one_Si": 12, "O_O_bonds": 0}, "structure_from_the_learned_potentials": {"cell_angstrom": [10.5, 10.5, 29.0], "elements": "O Si O Si O O O O O O Si O Si O O O O Si O Si O O O Si O O Si O O O O Si Si Si O O Si O Si O O O O O O O Si Si Si O Si O Si Si O Si O O O O Si O Si Si O O O O O O Si O O Hf O O Hf Hf Hf Hf O Hf O O Hf O Hf Hf Hf Hf O Hf O O O Hf O O Hf Hf O O O O O O O O O O O Hf Hf O O O O O Hf O Hf Hf O Hf Hf O O O Hf O O O O O O O Hf O O O O O O O Ho O O Ho O O Nb Ho O O O Ho O O Ho Nb O O O Ho O O", "tags": "0111001110100100101001000110011000001110001100011101000001111011111110112112122221121222211112211221122221221212112122212112111222211211111212111111111111111111111111", "positions_angstrom": [[3.092, 1.121, 7.398], [8.396, 8.626, 10.316], [4.558, 6.397, 10.086], [3.596, 6.828, 11.395], [2.183, 6.984, 5.607], [3.866, 6.94, 7.648], [1.685, 2.418, 9.144], [9.684, 8.472, 9.301], [3.521, 3.118, 10.942], [9.058, 6.115, 8.316], [3.146, 10.007, 10.742], [5.565, 9.463, 7.24], [1.804, 0.98, 8.364], [0.308, 6.401, 10.317], [3.583, 2.873, 5.584], [0.832, 9.074, 6.246], [8.75, 1.883, 10.328], [8.568, 6.41, 6.806], [2.155, 10.282, 9.44], [7.041, 9.083, 7.801], [3.903, 4.361, 7.881], [8.247, 7.195, 11.061], [1.005, 6.893, 7.919], [4.42, 4.039, 6.367], [9.868, 6.897, 5.916], [4.658, 6.362, 12.529], [6.522, 6.112, 16.029], [9.535, 0.22, 5.237], [8.294, 2.97, 7.867], [9.977, 1.106, 12.596], [3.243, 8.404, 11.133], [8.001, 0.454, 5.77], [0.483, 0.132, 5.972], [3.167, 1.306, 5.793], [6.786, 10.088, 5.032], [8.024, 4.979, 6.183], [0.794, 5.488, 11.534], [7.414, 7.481, 16.121], [8.482, 5.651, 11.566], [7.524, 7.674, 7.048], [7.779, 2.079, 5.592], [0.487, 0.898, 7.419], [7.085, 8.898, 9.391], [5.521, 3.738, 13.201], [7.997, 10.326, 7.299], [5.934, 3.531, 6.574], [3.774, 6.914, 6.003], [7.988, 3.129, 9.538], [2.266, 3.604, 10.11], [2.278, 0.248, 11.993], [7.532, 3.424, 6.515], [2.194, 6.189, 12.035], [3.947, 5.738, 8.754], [5.308, 9.598, 5.643], [4.627, 8.132, 5.292], [0.841, 7.464, 6.395], [4.285, 0.281, 5.225], [6.418, 2.99, 9.755], [4.059, 8.479, 15.653], [4.548, 0.229, 10.743], [8.59, 0.99, 11.685], [4.343, 5.45, 5.539], [10.275, 6.981, 8.966], [5.744, 5.339, 13.16], [8.441, 4.511, 10.387], [9.346, 9.079, 15.511], [1.03, 3.935, 11.16], [2.54, 5.136, 9.522], [7.331, 1.496, 12.592], [1.712, 0.873, 5.161], [9.135, 7.657, 16.224], [5.392, 6.226, 17.223], [3.718, 3.082, 21.961], [6.679, 4.629, 18.487], [3.764, 4.173, 15.675], [8.918, 8.328, 23.916], [1.083, 8.261, 18.589], [10.215, 3.077, 23.544], [2.304, 8.33, 22.443], [4.967, 3.078, 23.545], [6.439, 10.078, 22.153], [2.767, 9.769, 16.15], [5.174, 4.914, 19.88], [8.967, 6.577, 21.958], [9.174, 10.073, 19.831], [8.918, 1.33, 23.915], [10.215, 6.577, 23.543], [10.216, 10.077, 23.544], [7.552, 1.328, 22.44], [1.598, 4.788, 18.545], [5.688, 5.998, 14.67], [4.066, 2.987, 19.815], [0.111, 10.17, 18.252], [8.967, 10.076, 21.958], [3.669, 8.331, 23.919], [6.483, 1.271, 18.265], [10.327, 1.292, 20.137], [3.669, 4.834, 23.92], [2.303, 4.831, 22.444], [3.981, 6.583, 19.919], [3.49, 1.258, 15.999], [0.859, 4.828, 23.966], [3.669, 1.331, 23.918], [8.918, 4.829, 23.916], [1.19, 6.58, 22.155], [2.594, 1.35, 20.279], [8.969, 3.078, 21.957], [6.112, 8.327, 23.964], [1.395, 4.622, 16.533], [6.44, 3.077, 22.155], [5.405, 3.03, 18.215], [4.966, 10.077, 23.545], [1.247, 1.366, 18.681], [7.778, 8.461, 20.251], [6.111, 1.327, 23.966], [9.672, 6.232, 15.756], [1.189, 3.078, 22.156], [1.19, 10.08, 22.156], [7.553, 4.828, 22.44], [7.753, 1.33, 20.235], [2.302, 1.329, 22.444], [9.023, 6.814, 19.817], [7.508, 6.434, 18.583], [7.552, 8.328, 22.441], [4.004, 10.036, 19.75], [2.63, 4.74, 20.315], [5.072, 8.206, 19.733], [3.718, 10.079, 21.96], [4.966, 6.577, 23.544], [6.439, 6.577, 22.153], [3.718, 6.581, 21.96], [10.313, 8.445, 20.218], [7.994, 10.3, 18.159], [0.86, 8.328, 23.968], [5.267, 10.166, 18.098], [2.536, 8.288, 20.221], [9.06, 2.907, 19.924], [8.061, 4.736, 20.262], [0.129, 3.428, 18.775], [0.86, 1.327, 23.968], [0.326, 6.208, 19.084], [6.111, 4.827, 23.966], [8.037, 3.055, 18.188], [1.826, 2.58, 14.122], [7.009, 2.593, 14.612], [9.901, 5.52, 12.418], [5.099, 1.263, 20.016], [6.653, 8.434, 18.153], [1.386, 10.324, 14.652], [8.536, 9.897, 11.303], [1.214, 1.011, 13.283], [3.335, 6.464, 16.062], [9.433, 7.89, 17.849], [9.064, 2.548, 15.13], [7.289, 4.697, 16.319], [9.653, 4.16, 16.374], [7.281, 5.469, 12.643], [1.631, 8.144, 16.638], [9.264, 0.527, 16.323], [2.552, 2.86, 15.944], [2.581, 10.118, 18.244], [2.864, 6.448, 18.242], [6.943, 1.259, 16.277], [5.326, 2.168, 11.33], [2.722, 2.957, 18.217], [0.774, 1.824, 16.736]]}, "structure_after_r2SCAN": {"cell_angstrom": [10.5, 10.5, 29.0], "elements": "O Si O Si O O O O O O Si O Si O O O O Si O Si O O O Si O O Si O O O O Si Si Si O O Si O Si O O O O O O O Si Si Si O Si O Si Si O Si O O O O Si O Si Si O O O O O O Si O O Hf O O Hf Hf Hf Hf O Hf O O Hf O Hf Hf Hf Hf O Hf O O O Hf O O Hf Hf O O O O O O O O O O O Hf Hf O O O O O Hf O Hf Hf O Hf Hf O O O Hf O O O O O O O Hf O O O O O O O Ho O O Ho O O Nb Ho O O O Ho O O Ho Nb O O O Ho O O", "tags": "0111001110100100101001000110011000001110001100011101000001111011111110112112122221121222211112211221122221221212112122212112111222211211111212111111111111111111111111", "positions_angstrom": [[3.092, 1.121, 7.398], [8.394, 8.568, 10.304], [4.598, 6.368, 10.074], [3.586, 6.76, 11.362], [2.183, 6.984, 5.607], [3.866, 6.94, 7.648], [1.685, 2.41, 9.154], [9.702, 8.45, 9.322], [3.559, 3.094, 10.901], [9.058, 6.115, 8.316], [3.164, 9.933, 10.662], [5.565, 9.463, 7.24], [1.804, 0.98, 8.364], [0.307, 6.347, 10.303], [3.583, 2.873, 5.584], [0.832, 9.074, 6.246], [8.74, 1.81, 10.271], [8.568, 6.41, 6.806], [2.15, 10.24, 9.392], [7.041, 9.083, 7.801], [3.903, 4.361, 7.881], [8.234, 7.132, 11.036], [1.005, 6.893, 7.919], [4.42, 4.039, 6.367], [9.868, 6.897, 5.916], [4.62, 6.218, 12.496], [6.577, 5.865, 15.898], [9.535, 0.22, 5.237], [8.294, 2.97, 7.867], [9.984, 1.036, 12.51], [3.254, 8.338, 11.079], [8.001, 0.454, 5.77], [0.483, 0.132, 5.972], [3.167, 1.306, 5.793], [6.786, 10.088, 5.032], [8.024, 4.979, 6.183], [0.787, 5.46, 11.537], [7.48, 7.22, 15.975], [8.479, 5.593, 11.532], [7.524, 7.674, 7.048], [7.779, 2.079, 5.592], [0.487, 0.898, 7.419], [7.089, 8.869, 9.385], [5.538, 3.585, 13.12], [7.997, 10.326, 7.299], [5.934, 3.531, 6.574], [3.774, 6.914, 6.003], [7.987, 3.085, 9.519], [2.284, 3.592, 10.112], [2.309, 0.154, 11.929], [7.532, 3.424, 6.515], [2.172, 6.183, 12.044], [3.947, 5.738, 8.754], [5.308, 9.598, 5.643], [4.627, 8.132, 5.292], [0.841, 7.464, 6.395], [4.285, 0.281, 5.225], [6.418, 2.959, 9.742], [4.1, 8.238, 15.426], [4.56, 0.162, 10.661], [8.59, 0.916, 11.62], [4.343, 5.45, 5.539], [10.281, 6.962, 8.967], [5.726, 5.187, 13.069], [8.466, 4.451, 10.361], [9.417, 8.79, 15.362], [1.068, 3.912, 11.182], [2.555, 5.14, 9.543], [7.331, 1.416, 12.522], [1.712, 0.873, 5.161], [9.201, 7.375, 16.081], [5.472, 5.994, 17.112], [3.801, 2.798, 21.76], [6.752, 4.352, 18.318], [3.875, 3.922, 15.593], [9.001, 8.045, 23.714], [1.166, 8.01, 18.402], [10.298, 2.794, 23.342], [2.387, 8.046, 22.241], [5.05, 2.794, 23.344], [6.522, 9.794, 21.952], [2.794, 9.501, 15.937], [5.255, 4.63, 19.71], [9.05, 6.293, 21.756], [9.247, 9.796, 19.618], [9.001, 1.047, 23.714], [10.298, 6.293, 23.342], [10.299, 9.793, 23.343], [7.635, 1.044, 22.238], [1.683, 4.54, 18.354], [5.649, 5.81, 14.599], [4.142, 2.709, 19.623], [0.177, 9.902, 18.038], [9.05, 9.793, 21.757], [3.752, 8.047, 23.717], [6.545, 0.98, 18.044], [10.398, 1.014, 19.926], [3.752, 4.551, 23.718], [2.386, 4.547, 22.242], [4.072, 6.303, 19.714], [3.489, 0.989, 15.876], [0.942, 4.544, 23.764], [3.752, 1.047, 23.717], [9.002, 4.546, 23.715], [1.273, 6.296, 21.953], [2.669, 1.065, 20.083], [9.052, 2.794, 21.756], [6.195, 8.043, 23.762], [1.45, 4.324, 16.361], [6.523, 2.794, 21.953], [5.487, 2.754, 18.038], [5.049, 9.793, 23.343], [1.313, 1.092, 18.481], [7.855, 8.182, 20.042], [6.194, 1.044, 23.765], [9.723, 5.923, 15.691], [1.272, 2.794, 21.955], [1.273, 9.796, 21.954], [7.636, 4.544, 22.239], [7.827, 1.043, 20.04], [2.385, 1.045, 22.242], [9.123, 6.54, 19.62], [7.619, 6.136, 18.388], [7.635, 8.045, 22.239], [4.08, 9.753, 19.545], [2.709, 4.474, 20.125], [5.158, 7.927, 19.549], [3.801, 9.795, 21.758], [5.049, 6.293, 23.342], [6.522, 6.294, 21.952], [3.801, 6.297, 21.758], [10.4, 8.189, 20.036], [8.063, 10.028, 17.945], [0.944, 8.044, 23.766], [5.344, 9.862, 17.906], [2.624, 8.002, 20.023], [9.127, 2.624, 19.725], [8.126, 4.442, 20.076], [0.199, 3.211, 18.638], [0.944, 1.043, 23.766], [0.422, 5.965, 18.891], [6.194, 4.543, 23.764], [8.132, 2.784, 17.975], [1.89, 2.423, 13.996], [7.059, 2.422, 14.504], [9.886, 5.475, 12.401], [5.166, 0.979, 19.81], [6.751, 8.148, 18.002], [1.349, 10.135, 14.531], [8.526, 9.819, 11.31], [1.21, 0.872, 13.193], [3.454, 6.226, 15.878], [9.48, 7.648, 17.708], [9.106, 2.296, 14.991], [7.313, 4.423, 16.124], [9.723, 3.835, 16.276], [7.263, 5.375, 12.587], [1.713, 7.849, 16.462], [9.316, 0.251, 16.128], [2.626, 2.646, 15.8], [2.643, 9.835, 18.05], [2.969, 6.153, 18.034], [7.003, 0.991, 16.08], [5.324, 2.084, 11.266], [2.788, 2.695, 18.046], [0.772, 1.612, 16.589]]}, "notes_on_the_results": {"known_limit": "Where our DFT code holds a lanthanide's 4f shell in the core, it uses pslibrary's PAW files with an added f projector. That projector was set by agreement with VASP, so a repeat in VASP isn't wholly independent. "}, "run_times": ["melt and quench of 2 cells with the learned potential PET-MAD, 64 runs (166 atoms): 2,017 to 4,886 s each on 4 vCPUs (AMD EPYC, Intel Xeon).", "r²SCAN relaxation in our DFT code, 128 runs (166 atoms): 128 to 1,450 s each on 16 vCPUs (AMD EPYC, Intel Xeon).", "HSE06 single point in our DFT code, 4 runs (166 atoms): 413 to 630 s each on 16 vCPUs (AMD EPYC)."]}